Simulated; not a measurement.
{"formula": "Ba2Pt4InSb3", "space_group": "P-4m2", "property": "optical response and colour of a metal", "method": {"name": "r²SCAN", "program": "dft", "known_error": "In our tests on 21 metals, its reflectance near 633 nm missed the measured one by 4 percentage points in the median, but by 19 to 28 in copper, TiN and AuAl₂, and in an earlier test by 38 in VN."}, "notes": ["The spectrum is that of independent particles, without local fields or spin–orbit coupling. The free electrons' damping isn't calculated, but taken as 0.1 eV. The transitions between bands are smeared by 0.1 eV, and their lifetimes, which would smooth peaks and dips, are left out.", "A reflectance is a flat surface's at normal incidence, and the colour is that of its mirror reflection in daylight. They and ε are means over polarisations. The film is free-standing and has that mean ε, and the sunlight is AM1.5G. The sphere is far smaller than the wavelength, and a value for a range is a mean over photon energy. The dip is the lowest clear local minimum from 390 to 750 nm, and its place is only rough.", "The lowest plasmon is taken as the first energy at which ε₁ rises through zero with an ε₂ under 2, or under 5 if that zero is sharp. The strongest peak of energy loss can lie far higher. Over 8 eV ε₁ often grazes zero, so the plasmon can be many eV wide, and another zero could have counted. Its energy hasn't been tested against measurement."], "structure": {"cell": {"a": 4.755, "c": 10.704}, "sites": [["Ba", "2g", 0, 0.5, 0.2447], ["Pt", "1a", 0, 0, 0], ["Pt", "1b", 0.5, 0.5, 0], ["Pt", "2g", 0, 0.5, 0.6248], ["In", "1c", 0.5, 0.5, 0.5], ["Sb", "1d", 0, 0, 0.5], ["Sb", "2g", 0, 0.5, 0.8777]], "relaxed_in": "r²SCAN", "starting_structure": "a calculated one from the Alexandria database"}, "values": {"unscreened_plasma_energy_of_free_electrons_eV": 4.17, "least_unscreened_plasma_energy_over_polarisations_eV": 3.16, "polarisation_of_plasmon_and_onset": "across c", "lowest_plasmon_eV": 12.03, "interband_onset_eV": null, "reflectance_percent": {"450 nm": 37, "550 nm": 54, "633 nm": 56, "650 nm": 55}, "permittivity_at_633_nm": {"ε1": -2.9, "ε2": 16}, "dip_in_reflectance": {"wavelength_nm": 740, "reflectance_percent": 52}, "interband_ε2": {"0.5 eV": 55, "0.75 eV": 34, "1 eV": 22, "1.25 eV": 17, "1.5 eV": 16, "2 eV": 16, "3 eV": 7.7, "5 eV": 7.3}, "plasmonic_quality_−ε1/ε2_at_633_nm": 0.18, "colour_CIELAB": {"L*": 78, "a*": -2, "b*": 17, "C*": 17}, "sunlight_absorbed_by_an_opaque_piece_percent": 44, "daylight_through_a_10_nm_film_percent": 35, "width_of_hyperbolic_range_eV": 0.0, "absorption_of_a_small_sphere_in_water_um2_per_um3": {"400 to 700 nm": 24, "700 to 1350 nm": 7.5}, "mean_interband_ε2_from_800_to_2500_nm": 27}, "ground_state": {"method": "r²SCAN", "program": "dft", "energy_above_hull_meV_per_atom": 15, "magnetic_order": "none"}, "notes_on_the_results": {"notes": ["The free electrons' plasma energy is 4.17 eV (4.6 across c and 3.2 along c). The plasmon is given for light polarised across c, where the crystal conducts best. That polarisation's ε₁ first rises through zero at 1.54 eV, but with an ε₂ of 16 that is too damped to count as a plasmon. The lowest zero that is sharp, or has little loss, is the plasmon at 12.03 eV. By axis, the lowest plasmons are: none under 8 eV (a zero at 1.54 eV is too damped) across c and 2.54 eV along c.", "For light polarised across c, the ε₂ of the transitions between bands is already over 1 at 0.3 eV, the lowest energy that is looked at, so no onset is given. A clear window, in which it stays under 1 just above the plasmon, is looked for only where the plasmon lies under 5 eV.", "At 633 nm, depending on the polarisation, it reflects 53% across c and 62% along c, a contrast of 8 points by the unrounded values.", "The absorption of a small sphere of it in water has no strong, clear peak between 0.5 and 5 eV. The sphere's plasmon needs ε₁ near −3.5 and a small ε₂.", "From 6.51 eV to 7.36 eV, ε₁ is negative for one polarisation and positive for another, and that is the widest of several such stretches. But to count as hyperbolic it has to be larger in size than ε₂ in both, and no such range is 0.05 eV wide. Within that stretch it comes nearest at 6.69 eV, where ε is −0.67 + 5.6i across c and 0.62 + 5.1i along c."]}, "run_times": {"this_property": ["r²SCAN single point with independent-particle optics (10 atoms, 256 k-points, 128-point k-mesh for the optics, 176 bands, k·p interpolation between the k-points): 2.6 min on 4 vCPUs (AMD EPYC)."]}}